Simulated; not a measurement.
{"formula": "LaGeSbO6", "space_group": "P312", "property": "phonon spectrum", "method": {"name": "harmonic phonons by finite displacements in r²SCAN", "program": "The DFT code for the forces and phonopy 4.13 for the interpolation, with our own scripts for the force constants and sums", "known_error": "In our tests of r²SCAN on insulators without moments, the highest optical frequency at Γ, without any longitudinal shift, was typically 1.3% from the measured one (91 crystals) and the entropy at 298 K 1.2% (62), with nine in ten within about 6 and 4%, but one soft polar mode was 30% too low."}, "notes": ["The force constants are from frozen waves at 4 distinct wavevectors, on a superlattice that is at least 10 Å across.", "The LO–TO splitting is from Born charges and ε∞ found by perturbation theory with r²SCAN.", "The optical frequencies at Γ are without the shift of the longitudinal modes.", "The sums over the modes are given whether or not the crystal survives to each temperature, and leave out anharmonicity and thermal expansion.", "An instability between the calculated wavevectors could be missed, as could a weak one to a uniform strain.", "The Debye temperature is that of a Debye spectrum with the same mean frequency, and can lie far from the usual one, which rests on the sound waves.", "The dispersion's lines are in the reciprocal axes of the conventional cell, and run from Γ up to the wave that doubles the primitive cell. A point with * is interpolated, which is least sure for the lowest branches, and can make a real mode imaginary. At ζ = 0 the longitudinal modes have their shift for that direction.", "The values leave out spin–orbit coupling.", "The remaining notes are on the crystal's structure and ground state.", "The gap in r²SCAN is typically 20 to 30% too narrow, by our tests."], "structure": {"cell": {"a": 5.127, "c": 5.246}, "sites": [["La", "1a", 0, 0, 0], ["Ge", "1d", "1/3", "2/3", 0.5], ["Sb", "1f", "2/3", "1/3", 0.5], ["O", "6l", 0.0116, 0.3803, 0.2933]], "relaxed_in": "r²SCAN", "starting_structure": "a calculated one, made by putting other elements into a structure from the Materials Project or the Crystallography Open Database and relaxing it with the learned potential PET-OMat"}, "values": {"has_imaginary_modes": false, "highest_frequency_cm-1": 722, "optical_frequencies_at_gamma_cm-1": [120, 120, 139, 171, 235, 235, 303, 307, 307, 343, 344, 344, 432, 432, 500, 500, 512, 547, 547, 614, 649, 677, 677, 704], "highest_longitudinal_frequency_at_gamma_cm-1": 721, "frequencies_at_zone_boundary_cm-1": {"L": [37, 91, 100, 122, 144, 166, 211, 232, 233, 269, 275, 289, 301, 369, 393, 449, 484, 499, 529, 538, 567, 583, 618, 645, 667, 704, 710], "M": [67, 75, 105, 118, 145, 153, 221, 232, 241, 277, 282, 291, 302, 361, 381, 467, 467, 496, 497, 577, 580, 596, 609, 668, 670, 691, 707], "A": [83, 83, 93, 93, 130, 176, 190, 211, 211, 316, 321, 321, 326, 342, 342, 438, 438, 509, 509, 551, 551, 591, 647, 669, 669, 703, 721]}, "dispersion_cm-1": {"(ζ, 0, 0)": {"ζ = 0": [0, 0, 0, 120, 139, 149, 171, 235, 236, 303, 307, 330, 343, 344, 355, 432, 457, 500, 512, 547, 547, 614, 649, 652, 677, 704, 711], "ζ = 1/4*": [42, 73, 100, 112, 135, 148, 173, 232, 239, 288, 309, 310, 327, 353, 365, 450, 463, 495, 508, 555, 559, 609, 631, 663, 673, 696, 711], "ζ = 1/2": [67, 75, 105, 118, 145, 153, 221, 232, 241, 277, 282, 291, 302, 361, 381, 467, 467, 496, 497, 577, 580, 596, 609, 668, 670, 691, 707]}, "(ζ, ζ, 0)": {"ζ = 0": [0, 0, 0, 120, 139, 149, 171, 235, 236, 303, 307, 330, 343, 344, 355, 432, 457, 500, 512, 547, 547, 614, 649, 652, 677, 704, 711], "ζ = 1/3*": [81, 85, 129, 130, 131, 139, 222, 224, 233, 272, 285, 303, 327, 329, 387, 457, 476, 490, 510, 566, 590, 595, 609, 660, 672, 693, 706], "ζ = 1/2": [67, 75, 105, 118, 145, 153, 221, 232, 241, 277, 282, 291, 302, 361, 381, 467, 467, 496, 497, 577, 580, 596, 609, 668, 670, 691, 707]}, "(0, 0, ζ)": {"ζ = 0": [0, 0, 0, 120, 120, 169, 193, 235, 235, 307, 307, 315, 343, 344, 344, 432, 432, 500, 500, 547, 547, 587, 649, 677, 677, 704, 721], "ζ = 1/4*": [49, 49, 85, 111, 112, 173, 195, 221, 225, 312, 313, 316, 338, 342, 344, 431, 441, 497, 510, 548, 549, 589, 648, 672, 674, 703, 721], "ζ = 1/2": [83, 83, 93, 93, 130, 176, 190, 211, 211, 316, 321, 321, 326, 342, 342, 438, 438, 509, 509, 551, 551, 591, 647, 669, 669, 703, 721]}}, "density_of_states": {"bin_width_cm-1": 40, "percent_of_modes": [0, 5, 9, 6, 5, 8, 4, 10, 6, 4, 1, 6, 7, 4, 7, 3, 8, 7, 0]}, "mean_frequency_cm-1": 379, "mean_frequency_by_element_cm-1": {"La": 119, "Ge": 280, "Sb": 246, "O": 462}, "debye_temperature_of_the_mean_frequency_K": 728, "widest_gap_cm-1": 21, "branch_groups": [{"branches": 9, "range_cm-1": [0, 246], "kinetic_energy_percent": {"O": 33, "La": 32, "Sb": 21, "Ge": 14}}, {"branches": 6, "range_cm-1": [255, 409], "kinetic_energy_percent": {"O": 66, "Ge": 22, "Sb": 11}}, {"branches": 12, "range_cm-1": [430, 722], "kinetic_energy_percent": {"O": 93}}], "zero_point_energy_meV_per_atom": 70.6, "vibrational_free_energy_meV_per_atom": {"50 K": 70, "100 K": 69, "200 K": 60, "298 K": 44, "600 K": -39, "1000 K": -204}, "vibrational_entropy_J_per_K_mol_atoms": {"50 K": 1.4, "100 K": 4.8, "200 K": 12.1, "298 K": 18.7, "600 K": 33.4, "1000 K": 45.4}, "isochoric_heat_capacity_J_per_K_mol_atoms": {"50 K": 2.9, "100 K": 7.3, "200 K": 14.3, "298 K": 18.5, "600 K": 22.9, "1000 K": 24.2}, "isochoric_specific_heat_at_298_K_J_per_g_K": 0.387, "mean_on_site_force_constant_N_per_m": {"La": 151, "Ge": 421, "Sb": 627, "O": 231}, "rms_displacement_along_one_axis_at_298_K_Å": {"La": 0.078, "Ge": 0.064, "Sb": 0.061, "O": 0.083}, "rms_displacement_along_one_axis_at_0_K_Å": {"La": 0.035, "Ge": 0.034, "Sb": 0.03, "O": 0.055}, "rms_displacement_by_axis_at_298_K_Å": {"La": {"c": 0.064, "perpendicular to c": 0.085}, "Ge": {"c": 0.072, "perpendicular to c": 0.06}, "Sb": {"c": 0.068, "perpendicular to c": 0.057}, "O": {"c": 0.086, "perpendicular to c": 0.081}}}, "ground_state": {"method": "r²SCAN", "program": "dft", "energy_above_hull_meV_per_atom": 0, "magnetic_order": "none"}, "notes_on_the_results": {"notes": ["The zone's boundary is listed only where a wave doubles the cell. The softest mode there has 58% of its kinetic energy on La, 18% on Sb and 16% on O, and moves the atoms mostly perpendicular to c. La moves furthest."]}, "run_times": {"this_property": ["r²SCAN single point, 47 runs: from 11 s (9 atoms, 96 k-points) to 27 s (18 atoms, 48 k-points) on 4 vCPUs, summing to 16 min.", "r²SCAN DFPT permittivity and Born charges with their ground state (9 atoms, 81 k-points, further k-points of its own for the field's response): 17 s on 4 vCPUs (AMD EPYC).", "phonopy, phonon spectrum and thermal properties from given force constants (9 atoms): 3 s on 4 vCPUs (Intel Xeon).", "phonopy, phonon density of states from given force constants (9 atoms): 2 s on 4 vCPUs (Intel Xeon).", "phonopy, phonon dispersion from given force constants (9 atoms): 1 s on 4 vCPUs (Intel Xeon).", "Together these used 65 vCPU-minutes."]}}